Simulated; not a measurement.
{"formula": "Ba2Cu2AsP", "space_group": "P-6m2", "property": "plasma frequency and Fermi velocity", "method": {"name": "r²SCAN", "program": "The DFT code and BoltzTraP2 26.3.1", "known_error": "In our tests on 28 metals, its plasma frequencies missed the measured ones by 13% in the median and were mostly too high, most of all in the magnets Fe and FeSn, at 1.7 and 2.6 times the measured."}, "notes": ["BoltzTraP2 interpolated the bands from 312 irreducible k-points. The sums over the Fermi surface are at 300 K, without spin–orbit coupling. The plasma frequency is Drude's, unscreened. All electrons are taken to have one mean free path λ, which isn't calculated. Correlations that make electrons heavier are left out."], "caution": "Some of these results are doubtful; see the notes after them.", "values": {"plasma_frequency_eV": 1.23, "rms_fermi_velocity_1e5_m_per_s": 3.69, "resistivity_times_mean_free_path_1e-16_ohm_m2": 127, "lowest_plasma_frequency_eV": 0.79, "highest_plasma_frequency_eV": 1.4, "resistivity_times_mean_free_path_along_best_axis_1e-16_ohm_m2": 103, "resistivity_times_mean_free_path_along_worst_axis_1e-16_ohm_m2": 239}, "structure": {"cell": {"a": 4.264, "c": 9.234}, "sites": [["Ba", "2g", 0, 0, 0.246], ["Cu", "1c", "1/3", "2/3", 0], ["Cu", "1f", "2/3", "1/3", 0.5], ["As", "1d", "1/3", "2/3", 0.5], ["P", "1e", "2/3", "1/3", 0]], "relaxed_in": "r²SCAN", "starting_structure": "a calculated one from the Open Quantum Materials Database"}, "ground_state": {"method": "r²SCAN", "program": "dft", "energy_above_hull_meV_per_atom": 6, "magnetic_order": "none"}, "notes_on_the_results": {"notes": ["The plasma frequency is 1.40 eV in the ab plane and 0.79 along c, with a root mean square of 1.23. On their own k-mesh, these sums have 0.10 states per eV and atom at the Fermi level.", "The resistivity times λ is 103 × 10⁻¹⁶ Ω m² in the ab plane and 239 along c, with a harmonic mean of 127.", "In this method it has few carriers, whose number rests on a slight overlap of the bands, so these figures are only rough."]}, "run_times": {"this_property": ["r²SCAN single point with band energies, 2 runs (6 atoms, 405 k-points): 14 s (bands at 48 k-points) and 23 s (bands at 120 k-points) on 4 vCPUs (AMD EPYC).", "r²SCAN single point with band energies, 3 runs (6 atoms, 405 k-points): from 10 s to 13 s (both of those: bands at 320 k-points) on 16 vCPUs (AMD EPYC), summing to 33 s.", "BoltzTraP2, band interpolation and Boltzmann transport, 3 runs (6 atoms, 6 bands): from 3 s (48 irreducible k-points) to 4 s (312 irreducible k-points) on 4 vCPUs (AMD EPYC), summing to 10 s.", "Together these used 12 vCPU-minutes."]}}